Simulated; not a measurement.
{"formula": "AlVSbO6", "space_group": "P4_2nm", "property": "orbital make-up of the electronic states", "method": {"name": "r²SCAN+U (U = 1 eV on V), with Löwdin's projections of the states", "program": "our DFT code", "known_error": "In our tests on eleven compounds of Cr to Ni, VASP's U, which acts on other orbitals than our DFT code's, gave the d states 1 to 9 points more of the valence edge, in one made the lowest empty state another band's, and moved the d states' centre up by up to 0.4 eV and the anion's p down by up to 0.6 in the five where those were compared, while another choice of orbitals often changes a share by 10 to 60% of itself."}, "notes": ["Our DFT code projects the states on free atoms' orbitals, made orthogonal by Löwdin's method, and our own script averages over energy, so counts and shares are approximate.", "A shell's centre is the mean energy of the middle 80% of its filled states, over all its element's atoms, and its marks are the means around their 10% and 90% points. Its count includes its share of the bonds, so a formally empty shell has one too.", "What a shell has below the lowest energy that is counted, as in the 2s bands of N, O and F, is left out, so its count can be short.", "Energies are from the valence-band top, and states are counted down to −12 eV, or −17 for Sb 5s. A shell may have gaps between its marks, so its centre is a mean and needn't be a level. Weight in a distant band can pull a mark far out, and the centre too.", "The U lowers the filled states of the shell that it acts on and raises the empty ones, so these figures depend on its size.", "The shares of the highest filled and the lowest empty state are means over any states that are degenerate with them. Those within 0.3 eV can differ, since a flatter band nearby can outweigh that state.", "The rest of the states lies in shells that aren't named, such as most elements' outer s, or in no orbital, as between the atoms. Most metals' empty p shells aren't projected on, so their neighbours' counts and shares take in part of that weight.", "These states are calculated without spin–orbit coupling, which would split Sb 5p.", "The remaining notes are on the crystal's structure and ground state.", "r²SCAN+U can choose the wrong magnetic order, or give one to a crystal that really has none.", "A U can give moments to a compound with one d electron that really has none, as it does the metal SrVO₃, and VO₂, whose ions really pair."], "caution": "The crystal's structure or ground state is in some doubt; see the notes after the results.", "structure": {"cell": {"a": 4.498, "c": 8.955}, "sites": [["Al", "2a", 0, 0, 0], ["V", "2a", 0, 0, 0.3317], ["Sb", "2a", 0, 0, 0.6652], ["O", "4c", 0.1896, 0.1896, 0.1627], ["O", "4c", 0.1985, 0.1985, 0.8369], ["O", "4c", 0.2003, 0.2003, 0.4958]], "relaxed_in": "r²SCAN+U (U = 1 eV on V)", "starting_structure": "a guess, made by putting other elements into another crystal's structure, and relaxing or resizing it with learned potentials"}, "values": {"filled_shells": {"Al 3p": {"electrons_per_atom": 0.6, "centre_eV": -4.54, "lower_mark_eV": -6.5, "upper_mark_eV": -2.6}, "V 3d": {"electrons_per_atom": 2.9, "centre_eV": -2.82, "lower_mark_eV": -5.9, "upper_mark_eV": 0.0}, "Sb 5s": {"electrons_per_atom": 0.7, "centre_eV": -8.61, "lower_mark_eV": -9.0, "upper_mark_eV": -5.2}, "Sb 5p": {"electrons_per_atom": 1.1, "centre_eV": -5.35, "lower_mark_eV": -6.7, "upper_mark_eV": -3.1}, "O 2p": {"electrons_per_atom": 5.0, "centre_eV": -3.19, "lower_mark_eV": -6.3, "upper_mark_eV": -1.1}}, "shares_within_0.3_eV_of_the_valence_band_top_percent": {"V 3d": 72, "O 2p": 23, "Sb 5s": 2, "Sb 5p": 1, "Al 3p": 1, "the rest": 2}, "shares_within_0.3_eV_of_the_conduction_band_bottom_percent": {"V 3d": 77, "O 2p": 18, "Sb 5s": 1, "Sb 5p": 1, "Al 3p": 1, "the rest": 2}, "shares_of_the_highest_filled_state_percent": {"V 3d": 72, "O 2p": 23, "Sb 5s": 1, "Sb 5p": 1, "the rest": 2}, "shares_of_the_lowest_empty_state_percent": {"V 3d": 80, "O 2p": 13, "Sb 5p": 2, "Al 3p": 1, "Sb 5s": 1, "the rest": 2}}, "ground_state": {"method": "r²SCAN+U", "program": "our DFT code", "energy_above_hull_meV_per_atom": 0, "magnetic_order": "antiferromagnetic"}, "notes_on_the_results": {"notes": ["The remaining notes are on the crystal's structure and ground state.", "The electrons with a U may settle in several states, and this is the lowest that a search found in this cell."]}, "run_times": {"this_property": ["Our DFT code, r²SCAN+U single point with density of states (18 atoms, 108 k-points, 1,183-point k-mesh for the density of states, spin-polarised): 85 s on 16 vCPUs (AMD EPYC)."]}}